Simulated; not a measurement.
{"fragment": "N2", "formula": "N2", "covered_by": "CH2CHCH2*, 3 in the cell, or 3.0 a nm²", "face": "Rh(111)", "about": "Part of a network of reactions for the thermal atomic layer deposition of Rh on itself. The slab was cut from the crystal at rev-vdW-DF2's lattice (a = 3.811 Å), and is 6.6 Å thick, with its lowest 50% of atoms held. In rev-vdW-DF2's tests of this slab with Cl, CO and an adatom, a finer k-mesh than the energies' moved an energy of adsorption by up to 0.01 eV (0.6%), a wider cell (where the site was the same) by 0.04 eV (2.1%), and more held layers by 0.06 eV (3.0%), where the percentages are of those energies' mean size. The clean slab has no moment in rev-vdW-DF2, but r²SCAN+rVV10 has a magnetic state that is 3 meV an atom lower, which isn't used.", "method": "Plane-wave PAW DFT in our DFT code. rev-vdW-DF2 made the structures and vibrations, from starts that learned potentials proposed, and r²SCAN+rVV10, optB88-vdW and RPBE are single points on those structures. optB88-vdW is close kin to rev-vdW-DF2, so their agreement shows little. RPBE has no dispersion, so it binds large fragments too weakly, to the slab and to each other. A star marks what is adsorbed. Energies are electronic, with no zero-point energy unless they say so. PET-MAD ran with D3 dispersion. The slab is Rh64, with its lowest 32 atoms held, in a cell of 1.01 nm² by 22.5 Å, with a dipole correction. Its k-mesh is 2×2 shifted for structures and 3×3 shifted for energies, which are extrapolated from a Gaussian smearing of 0.2 eV. Each energy had a search for lower electronic states. rev-vdW-DF2's also tested for a magnet, and the other methods have spin only where it found one. In a bond or a structure the slab's atoms are marked (s) and the layer's (l), and z is from the slab's highest atom under the layer alone. Atoms count as bonded within 1.22 times the sum of their covalent radii plus 0.1 Å, and hollows of different stacking aren't told apart. Wavenumbers are with the slab held still, so by the reduced mass the stretch of a bond to one of its atoms is too low, by up to about half where that atom is much the lighter. The layer is held still too, so the stretch of a heavy atom's bond to one of its light atoms can be several times too low. The layer's copies are spectators, and whatever the equation names is added to them. Every structure has that same count, which stay whole on the slab but are arranged anew, and its energy is taken against the layer alone, as its own search arranged it, which needn't be the lowest way. What is added can squeeze the spectators into the rest of a small cell, which can cost more than on a wide face at this coverage. Only a metal atom that is added, bare or in a complex, may bond to spectators, and not if one of its ligands is their like. Any other bond to one counts as another species, and so as another step. Whether such a layer would form, or last at a process's temperature, isn't tested here.", "the_layer_alone_in_rev-vdW-DF2": {"copies_by_their_bonds": {"C to 1 Rh (×3)": 3}}, "known_errors": ["Against 9 binding energies of H, O and small molecules on Ru, Rh and Ir, derived from measurements, the mean absolute error was 0.33 eV (29% of the mean size) in rev-vdW-DF2, 0.49 (43%) in r²SCAN+rVV10, 0.33 (29%) in optB88-vdW and 0.29 (25%) in RPBE. In rev-vdW-DF2, all of them were too strong. RPBE's error is mostly that of NH₃ and two alkanes, which it binds too weakly or not at all. In rev-vdW-DF2, 7 differences between them of over 0.2 eV (0.61 on average) were 25% off, and 100% had the right sign. So rev-vdW-DF2 missed our pass mark (0.2 eV and 25%, with differences under 50% off and 85% right in sign). Trends between faces are barely tested. No measured case had a halogen, a precursor or a large ligand, or was on Mo or a compound.", "That check is of clean faces. Among spectators only two values were checked, water's binding among O on Ru and CO's barrier to burning among O on Rh (with 0.44 of a layer, against the measured 0.5), and the mean absolute error was 0.18 eV (20% of the mean size) in rev-vdW-DF2, 0.33 (37%) in r²SCAN+rVV10, 0.18 (21%) in optB88-vdW and 0.27 (30%) in RPBE. These are too few for a pass.", "A lower arrangement may exist. A fragment that is no step's reactant has seldom had such a start.", "Of 161 random states and tops on covered faces, a search twice as long from another seed found one lower by over 0.1 eV for 29 (18%), by 1.12 eV at most, and only a higher one for 25. It found one for 1 of the 2 that had none.", "In 14 random cases with no spin in the narrower cells, VASP's r²SCAN+rVV10 gave the saddles' heights over their two ends within 0.008 eV of this program's on average (1.0% of their mean size), and 0.04 eV at worst."], "search": "The learned potential PET-MAD relaxed 72 starts, and then 32 changes to the lowest. Another learned potential relaxed the lowest again. DFT relaxed 3 of the proposed structures.", "reaction": "N2(g) → N2*", "its_energy_eV": {"covered": {"rev-vdW-DF2": -0.59, "r²SCAN+rVV10": -0.73, "optB88-vdW": -0.59, "RPBE": 0.06, "range": "0.79 eV, 160% of their mean size (0.14 eV without RPBE)", "signs": "differ, but only by RPBE's"}, "clean": {"rev-vdW-DF2": -0.64, "r²SCAN+rVV10": -0.76, "optB88-vdW": -0.63, "RPBE": -0.21}}, "rise_from_the_clean_face_eV": {"rev-vdW-DF2": 0.05, "r²SCAN+rVV10": 0.03, "optB88-vdW": 0.04, "RPBE": 0.27, "range": "0.24 eV, of values near zero (0.02 eV without RPBE)", "signs": "too near zero to tell"}, "in_rev-vdW-DF2": {"bonded": "N to 1 Rh", "bonded_on_the_clean_face": "N to 1 Rh", "bonds_to_the_slab_Å": {"N2–Rh(s)": [1.9]}, "own_bonds_Å": {"N1–N2": 1.12}, "bader_charge_e": -0.25, "bader_charges_e": {"N1": -0.02, "N2": -0.23}, "work_function_eV": {"the_layer_alone": 4.13, "with_it": 4.35}, "wavenumbers_cm-1": "106 106 363 364 365 2109", "to_the_nearest_spectators_Å": ["N2–H(l) 2.63", "N2–H(l) 2.64", "N2–H(l) 2.64"], "structure_Å": "N1 0.00 0.00 2.98; N2 0.00 0.00 1.86; Rh(s) 0.01 0.00 -0.04; H(l) 1.85 -1.79 2.42; H(l) 0.59 2.52 2.40; H(l) -2.47 -0.73 2.42"}, "run_times": ["a search for a fragment's layers with the learned potential PET-MAD (136 atoms): 3,012 s on 16 vCPUs (AMD EPYC).", "anneals by molecular dynamics, and relaxations with a learned potential, and not DFT (88 atoms): 107 s on one shared H100.", "relaxations with a learned potential, and not DFT, 2 runs (88 to 90 atoms): 1 to 2 s each on one shared H100.", "rev-vdW-DF2 relaxation of a slab in our DFT code, 8 runs (88 to 90 atoms): 83 to 269 s each on 16 vCPUs (AMD EPYC, Intel Xeon).", "rev-vdW-DF2 single point on a slab in our DFT code, with a search for lower electronic states, 4 runs (88 to 90 atoms): 24 to 393 s each on 16 vCPUs (AMD EPYC).", "a search for a fragment's poses with the learned potential PET-MAD (66 atoms): 75 s on 16 vCPUs (AMD EPYC).", "a search for a fragment's poses among spectators with the learned potential PET-MAD (90 atoms): 241 s on 16 vCPUs (Intel Xeon).", "r²SCAN+rVV10 single point on a slab in our DFT code, with a search for lower electronic states, 2 runs (88 to 90 atoms): 127 to 136 s each on 16 vCPUs (AMD EPYC).", "optB88-vdW single point on a slab in our DFT code, with a search for lower electronic states, 2 runs (88 to 90 atoms): 74 to 80 s each on 16 vCPUs (AMD EPYC).", "RPBE single point on a slab in our DFT code, with a search for lower electronic states, 2 runs (88 to 90 atoms): 41 to 86 s each on 16 vCPUs (AMD EPYC, Intel Xeon).", "rev-vdW-DF2 force constants of an adsorbate by finite differences in our DFT code (90 atoms): 237 s on 16 vCPUs (AMD EPYC)."]}